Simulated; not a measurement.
{"formula": "ZrAuZn4", "space_group": "P6/mmm", "property": "orbital make-up of the electronic states", "method": {"name": "r²SCAN, with Löwdin's projections of the states", "program": "our DFT code", "known_error": "In our tests on 61 crystals, our DFT code and VASP agreed within 0.05 eV on a centre and 1 point on a share nine times in ten, but another choice of orbitals often changes a share by 10 to 60% of itself, and typically moves a centre by 0.1 eV, or by 0.3 for an early metal's d and 0.7 for a metal's p."}, "notes": ["Our DFT code projects the states on free atoms' orbitals, made orthogonal by Löwdin's method, and our own script averages over energy, so counts and shares are approximate.", "A shell's centre is the mean energy of the middle 80% of its filled states, over all its element's atoms, and its marks are the means around their 10% and 90% points. Its count includes its share of the bonds, so a formally empty shell has one too.", "In our tests against measurement (in arXiv:1505.05245 and arXiv:2007.11150), r²SCAN put the d states of Zn and Cd 1.6 to 3.2 eV too high.", "Energies are from the Fermi level, and states are counted down to −12 eV, or −17 for Zr 4d and Zn 3d. A shell may have gaps between its marks, so its centre is a mean and needn't be a level. Weight in a distant band can pull a mark far out, and the centre too.", "Densities of states are of both spins, and are converged to about 5%, except beside narrow peaks and in dips. Those at the Fermi level are averaged over about 0.1 eV, so beside a steep edge they take in its tail.", "The rest of the states lies in shells that aren't named, such as most elements' outer s, or in no orbital, as between the atoms. Most metals' empty p shells aren't projected on, so their neighbours' counts and shares take in part of that weight.", "These states are calculated without spin–orbit coupling, which would split Au 5d."], "values": {"filled_shells": {"Zr 4d": {"electrons_per_atom": 3.9, "centre_eV": -2.16, "lower_mark_eV": -6.4, "upper_mark_eV": -0.4}, "Au 5d": {"electrons_per_atom": 9.7, "centre_eV": -5.1, "lower_mark_eV": -6.7, "upper_mark_eV": -3.7}, "Zn 3d": {"electrons_per_atom": 10.0, "centre_eV": -7.72, "lower_mark_eV": -8.3, "upper_mark_eV": -7.1}}, "states_at_the_fermi_level_per_eV_per_atom": 0.39, "mean_states_per_eV_per_atom_in_ranges_from_the_fermi_level": {"−1.5 to 0 eV": 0.41, "−0.3 to 0 eV": 0.38, "0 to 0.3 eV": 0.41, "0 to 1.5 eV": 0.33}, "shares_at_the_fermi_level_percent": {"Zr 4d": 56, "Au 5d": 5, "Zn 3d": 2, "the rest": 37}, "states_at_the_fermi_level_per_eV_per_atom_of_its_element": {"Zr 4d": 1.32, "Au 5d": 0.11, "Zn 3d": 0.01}}, "structure": {"cell": {"a": 4.291, "c": 6.012}, "sites": [["Zr", "1a", 0, 0, 0], ["Au", "1b", 0, 0, 0.5], ["Zn", "4h", "1/3", "2/3", 0.2559]], "relaxed_in": "r²SCAN", "starting_structure": "a calculated one from the Alexandria database"}, "ground_state": {"method": "r²SCAN", "program": "our DFT code", "energy_above_hull_meV_per_atom": 13, "magnetic_order": "none"}, "notes_on_the_results": {"notes": ["Within 1.5 eV of the Fermi level the density of states, per eV and atom and averaged over about 0.1 eV, is highest (0.56) at −1.10 eV. Within 1.5 eV of the Fermi level it is lowest (0.20) at +1.35 eV."]}, "run_times": {"this_property": ["Our DFT code, r²SCAN single point with density of states (6 atoms, 600 k-points, 3,564-point k-mesh for the density of states): 27 s on 4 vCPUs (AMD EPYC)."]}}